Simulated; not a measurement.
{"formula": "CsRh(SO4)2", "space_group": "P-3", "property": "orbital make-up of the electronic states", "method": {"name": "r²SCAN, with Löwdin's projections of the states", "program": "our DFT code", "known_error": "In our tests on 61 crystals, our DFT code and VASP agreed within 0.05 eV on a centre and 1 point on a share nine times in ten, but another choice of orbitals often changes a share by 10 to 60% of itself, and typically moves a centre by 0.1 eV, or by 0.3 for an early metal's d and 0.7 for a metal's p."}, "notes": ["Our DFT code projects the states on free atoms' orbitals, made orthogonal by Löwdin's method, and our own script averages over energy, so counts and shares are approximate.", "A shell's centre is the mean energy of the middle 80% of its filled states, over all its element's atoms, and its marks are the means around their 10% and 90% points. Its count includes its share of the bonds, so a formally empty shell has one too.", "What a shell has below the lowest energy that is counted, as in the 2s bands of N, O and F, is left out, so its count can be short.", "Energies are from the valence-band top, and states are counted down to −12 eV, or −17 for Cs 5p. A shell may have gaps between its marks, so its centre is a mean and needn't be a level. Weight in a distant band can pull a mark far out, and the centre too.", "The shares of the highest filled and the lowest empty state are means over any states that are degenerate with them. Those within 0.3 eV can differ, since a flatter band nearby can outweigh that state.", "The rest of the states lies in shells that aren't named, such as most elements' outer s, or in no orbital, as between the atoms. Most metals' empty p shells aren't projected on, so their neighbours' counts and shares take in part of that weight.", "The empty d shell of Cs isn't projected on, so the other atoms' shares take in part of that weight.", "These states are calculated without spin–orbit coupling, which would split Cs 5p.", "The remaining notes are on the crystal's structure and ground state.", "In our tests on compounds of Rh, Ir, Pd, Pt or Au with oxygen or a halogen, the gap in r²SCAN was typically 30 to 50% narrower than HSE06's, which may itself be too wide."], "values": {"filled_shells": {"Cs 5p": {"electrons_per_atom": 6.0, "centre_eV": -6.55, "lower_mark_eV": -7.2, "upper_mark_eV": -5.4}, "Rh 4d": {"electrons_per_atom": 7.3, "centre_eV": -1.95, "lower_mark_eV": -6.8, "upper_mark_eV": -0.1}, "S 3p": {"electrons_per_atom": 1.2, "centre_eV": -7.28, "lower_mark_eV": -8.5, "upper_mark_eV": -3.8}, "O 2p": {"electrons_per_atom": 4.9, "centre_eV": -4.11, "lower_mark_eV": -8.3, "upper_mark_eV": -1.4}}, "shares_within_0.3_eV_of_the_valence_band_top_percent": {"Rh 4d": 58, "O 2p": 40, "S 3p": 1, "the rest": 2}, "shares_within_0.3_eV_of_the_conduction_band_bottom_percent": {"Rh 4d": 60, "O 2p": 26, "S 3p": 2, "the rest": 11}, "shares_of_the_highest_filled_state_percent": {"Rh 4d": 57, "O 2p": 42, "the rest": 2}, "shares_of_the_lowest_empty_state_percent": {"Rh 4d": 61, "O 2p": 24, "S 3p": 3, "the rest": 11}}, "structure": {"cell": {"a": 4.78, "c": 9.047}, "sites": [["Cs", "1a", 0, 0, 0], ["Rh", "1b", 0, 0, 0.5], ["S", "2d", "1/3", "2/3", 0.3118], ["O", "2d", "1/3", "2/3", 0.151], ["O", "6g", 0.0486, 0.3607, 0.3647]], "relaxed_in": "r²SCAN", "starting_structure": "a calculated one, made by putting other elements into a structure from the Materials Project or the Crystallography Open Database and relaxing it with the learned potential PET-OMat"}, "ground_state": {"method": "r²SCAN", "program": "our DFT code", "energy_above_hull_meV_per_atom": 0, "magnetic_order": "none"}, "notes_on_the_results": {"notes": ["The highest energy at which Cs 5p holds most of the states is −6.20 eV, with no empty range between that and the next filled states."]}, "run_times": {"this_property": ["Our DFT code, r²SCAN single point with density of states (12 atoms, 108 k-points, 1,176-point k-mesh for the density of states): 14 s on 16 vCPUs (Intel Xeon)."]}}